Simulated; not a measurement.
{"formula": "Sc2In3", "space_group": "Fdd2", "property": "orbital make-up of the electronic states", "method": {"name": "r²SCAN, with Löwdin's projections of the states", "program": "our DFT code", "known_error": "In our tests on 61 crystals, our DFT code and VASP agreed within 0.05 eV on a centre and 1 point on a share nine times in ten, but another choice of orbitals often changes a share by 10 to 60% of itself, and typically moves a centre by 0.1 eV, or by 0.3 for an early metal's d and 0.7 for a metal's p."}, "notes": ["Our DFT code projects the states on free atoms' orbitals, made orthogonal by Löwdin's method, and our own script averages over energy, so counts and shares are approximate.", "A shell's centre is the mean energy of the middle 80% of its filled states, over all its element's atoms, and its marks are the means around their 10% and 90% points. Its count includes its share of the bonds, so a formally empty shell has one too.", "Energies are from the Fermi level, and states are counted down to −17 eV. A shell may have gaps between its marks, so its centre is a mean and needn't be a level. Weight in a distant band can pull a mark far out, and the centre too.", "Densities of states are of both spins, and are converged to about 5%, except beside narrow peaks and in dips. Those at the Fermi level are averaged over about 0.1 eV, so beside a steep edge they take in its tail.", "The rest of the states lies in shells that aren't named, such as most elements' outer s, or in no orbital, as between the atoms. Most metals' empty p shells aren't projected on, so their neighbours' counts and shares take in part of that weight.", "The d shell of Sc is wide enough to take in part of the neighbours' states, so its weight in the filled states and at the Fermi level can be too high.", "These states are calculated without spin–orbit coupling, which would split In 5p."], "caution": "The crystal's structure or ground state is in some doubt; see the notes after the results.", "structure": {"cell": {"a": 10.408, "b": 14.79, "c": 5.962}, "sites": [["Sc", "16b", 0.0547, 0.197, 0], ["In", "8a", 0, 0, 0.1005], ["In", "16b", 0.0594, 0.1091, 0.5187]], "relaxed_in": "r²SCAN", "starting_structure": "a calculated one from the Open Quantum Materials Database"}, "values": {"filled_shells": {"Sc 3d": {"electrons_per_atom": 1.8, "centre_eV": -1.39, "lower_mark_eV": -4.7, "upper_mark_eV": -0.2}, "In 5s": {"electrons_per_atom": 1.2, "centre_eV": -5.64, "lower_mark_eV": -8.5, "upper_mark_eV": -2.0}, "In 5p": {"electrons_per_atom": 2.3, "centre_eV": -2.84, "lower_mark_eV": -6.9, "upper_mark_eV": -0.7}}, "states_at_the_fermi_level_per_eV_per_atom": 0.68, "mean_states_per_eV_per_atom_in_ranges_from_the_fermi_level": {"−1.5 to 0 eV": 0.64, "−0.3 to 0 eV": 0.65, "0 to 0.3 eV": 0.84, "0 to 1.5 eV": 0.68}, "shares_at_the_fermi_level_percent": {"Sc 3d": 68, "In 5p": 24, "In 5s": 3, "the rest": 5}, "states_at_the_fermi_level_per_eV_per_atom_of_its_element": {"Sc 3d": 1.16, "In 5s": 0.037, "In 5p": 0.27}}, "ground_state": {"method": "r²SCAN", "program": "our DFT code", "energy_above_hull_meV_per_atom": 50, "magnetic_order": "none"}, "notes_on_the_results": {"notes": ["Within 1.5 eV of the Fermi level the density of states, per eV and atom and averaged over about 0.1 eV, is highest (1.01) at the upper end of that range. Within 1.5 eV of the Fermi level it is lowest (0.37) at +0.95 eV.", "The remaining notes are on the crystal's structure and ground state.", "Another structure of this formula, one from Alexandria in space group P4/m, lies 31 meV per atom below the crystal."]}, "run_times": {"this_property": ["Our DFT code, r²SCAN single point with density of states (10 atoms, 7×7×7 k-mesh, 14×14×14 k-mesh for the density of states): 2.1 min on 16 vCPUs (Intel Xeon)."]}}